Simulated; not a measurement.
{"formula": "NdCoB5O10", "space_group": "P2_1/c", "property": "relaxed structure and formation energy", "method": {"name": "r²SCAN+U (U = 2.3 eV on Co)", "program": "our DFT code", "known_error": "On oxides and halides with a U in our tests, it missed measured formation enthalpies by 0.03 eV per atom and volumes by 1% on average. Its competing phases and elements may have used any of our builds. Put on one zero, their energies agreed within 0.13 meV per atom in nine of ten, but about one magnetic run in fifty ended in another state."}, "notes": ["The hull is built from a list of measured and predicted phases of these elements, in the same method. Most of those were relaxed by a learned potential and then loosely by DFT, which in a few left the potential's cell as it was.", "The energies of the metals with a U, and of O₂, F₂ and Cl₂, each have a shift that is fitted to measured formation enthalpies.", "A label such as B1 counts that element's sites, in the structure's order.", "Our list of phases has no other structure of this formula, so none was compared.", "Nd is calculated as trivalent, with its 4f electrons held in the core, so their moment and levels are left out. Its PAW file is pslibrary's, regenerated with an added f projector that was set by agreement with VASP.", "Holding 4f in the core leaves false steps in formation energy from one lanthanide to the next. In our tests against measurement, and relative to La₂O₃, the sesquioxides in plain r²SCAN are bound too weakly by 0.4 eV for each Pr, 0.25 for Nd and 0.1 for Sm, and too strongly by up to 0.1 for Tb to Er and 0.2 for Tm. Gd's and Lu's, with 4f in the valence, are 0.15 and 0.2 too weak on that scale. The steps are smaller in alloys. The energy above the hull mostly cancels these steps. A frozen 4f shell overstates the lanthanides' contraction. In our r²SCAN tests against measured cells, insulators' volumes were typically 2% too large with Pr or Nd and 1 to 2% too small with Dy to Tm, against 0.5% too large with Y, La or Lu.", "In our tests on oxides, the gap in r²SCAN with a U missed measured ones by 0.5 eV on average, and was about as often too wide as too narrow.", "r²SCAN+U can choose the wrong magnetic order, or give one to a crystal that really has none."], "caution": "Some of these results are doubtful; see the notes after them.", "values": {"formation_energy_eV_per_atom": -2.761, "energy_above_hull_meV_per_atom": 0, "band_gap_eV": 3.92, "gap_is_direct": true, "least_direct_gap_eV": 3.92, "density_g_per_cm3": 4.43, "volume_Å3_per_atom": 9.2, "magnetic_order_without_4f_moments": "ferromagnetic", "kind_of_order_is_decided_in_this_method": false, "net_moment_without_4f_moments_μB_per_formula_unit": 3.0, "dimensions_of_bonding": 3, "is_polar": false, "nearest_neighbours_Å": {"B–O": 1.34, "Co–O": 2.07, "Nd–O": 2.35}, "neighbours": {"Nd": "10 O at 2.35 to 2.90 Å [1 more O at 3.56 Å]", "Co": "6 O at 2.07 to 2.26 Å", "B1, B3 and B4": "4 O at 1.44 to 1.51 Å", "B2 and B5": "3 O at 1.34 to 1.39 Å", "O1, O7 and O8": "2 B at 1.36 to 1.51 Å (121 to 122° apart) and 1 Nd at 2.50 to 2.66 Å", "O2": "2 B at 1.47 and 1.49 Å (123° apart) and 2 Nd at 2.59 and 2.65 Å", "O3": "1 B at 1.34 Å and 2 Nd at 2.35 and 2.42 Å", "O4": "2 B at 1.48 Å (121° apart), 1 Co at 2.26 Å and 1 Nd at 2.54 Å", "O5": "2 B at 1.48 Å (123° apart), 1 Co at 2.25 Å and 1 Nd at 2.90 Å", "O6 and O10": "2 B at 1.37 to 1.48 Å (119 to 123° apart) and 1 Co at 2.11 Å", "O9": "1 B at 1.37 Å, 2 Co at 2.07 and 2.10 Å and 1 Nd at 2.52 Å"}, "shortest_distances_of_other_pairs_Å": {"Nd–B": 2.81, "Co–Co": 3.18, "Nd–Co": 3.53, "Nd–Nd": 4.0}, "lowest_mixture_of_other_formulas": [{"formula": "NdB3O6", "space_group": "Pnma", "share_of_atoms": 0.588, "formation_energy_eV_per_atom": -3.059, "structure_is_from": "the Materials Project"}, {"formula": "Co4B6O13", "space_group": "I-43m", "share_of_atoms": 0.271, "formation_energy_eV_per_atom": -2.239, "structure_is_from": "the Materials Project"}, {"formula": "CoB4O7", "space_group": "Pbca", "share_of_atoms": 0.141, "formation_energy_eV_per_atom": -2.457, "structure_is_from": "the Materials Project"}], "energy_above_that_mixture_meV_per_atom": -9}, "measured": ["Measured at an unlisted temperature: a = 8.650 Å, b = 7.610 Å, c = 12.551 Å and β = 131.01° (Zhurnal Strukturnoi Khimii 17, 1128, 1976; COD 1511535). The relaxed volume is 0.3% larger. In the measured cell, the relaxed fractional coordinates put every atom within 0.30 Å of its measured place.", "Measured: volume 9.17 Å³/atom (diffraction)."], "structure": {"cell": {"a": 8.695, "b": 7.618, "c": 12.52, "beta": 131.05}, "sites": [["Nd", "4e", 0.0532, 0.1865, 0.235], ["Co", "4e", 0.4741, 0.59, 0.8742], ["B", "4e", 0.0929, 0.6724, 0.6089], ["B", "4e", 0.1562, 0.5944, 0.0039], ["B", "4e", 0.2702, 0.0339, 0.052], ["B", "4e", 0.353, 0.5807, 0.2649], ["B", "4e", 0.4853, 0.185, 0.9144], ["O", "4e", 0.0293, 0.7221, 0.989], ["O", "4e", 0.0867, 0.1076, 0.9141], ["O", "4e", 0.118, 0.5418, 0.8862], ["O", "4e", 0.2125, 0.719, 0.2395], ["O", "4e", 0.2269, 0.5219, 0.6435], ["O", "4e", 0.3189, 0.5346, 0.1357], ["O", "4e", 0.3224, 0.0822, 0.8113], ["O", "4e", 0.3199, 0.6264, 0.5093], ["O", "4e", 0.4332, 0.1535, 0.4306], ["O", "4e", 0.4426, 0.1519, 0.1291]], "relaxed_in": "r²SCAN+U (U = 2.3 eV on Co)", "before_relaxation": {"source": "a measured one from the Crystallography Open Database", "space_group": "P2_1/c", "cell": {"a": 8.65, "b": 7.61, "c": 12.551, "beta": 131.01}, "sites": [["Nd", "4e", 0.0543, 0.1864, 0.2368], ["Co", "4e", 0.4683, 0.5925, 0.8717], ["B", "4e", 0.085, 0.668, 0.605], ["B", "4e", 0.164, 0.587, 0.005], ["B", "4e", 0.277, 0.022, 0.06], ["B", "4e", 0.351, 0.575, 0.259], ["B", "4e", 0.48, 0.183, 0.919], ["O", "4e", 0.046, 0.723, 0.991], ["O", "4e", 0.092, 0.097, 0.923], ["O", "4e", 0.151, 0.549, 0.886], ["O", "4e", 0.205, 0.715, 0.228], ["O", "4e", 0.231, 0.516, 0.649], ["O", "4e", 0.315, 0.51, 0.133], ["O", "4e", 0.321, 0.079, 0.816], ["O", "4e", 0.323, 0.634, 0.513], ["O", "4e", 0.438, 0.15, 0.429], ["O", "4e", 0.443, 0.155, 0.13]]}}, "notes_on_the_results": {"notes": ["DFT reaches this structure both by itself and after a learned potential has taken the relaxation's first steps. No distortion of lower symmetry was looked for, except any that an order of spins or orbitals brings, so the crystal may be unstable against one.", "Through its 10 O, Nd shares edges with 2 Nd, 1 Co and 5 B, and corners with 2 Co and 7 B. Through its 6 O, Co shares edges with 1 Nd, 1 Co and 2 B, and corners with 2 Nd and 6 B. Through its 3 to 4 O, each B shares edges with 0 to 2 Nd and 0 to 1 Co, and corners with 1 to 2 Nd, 0 to 2 Co and 2 to 4 B (B–O–B 119 to 123°).", "The formation energy is relative to double hcp Nd, Co's fitted energy, α-rhombohedral B and O₂'s fitted energy.", "The NdB₃O₆ in the mixture lies 11 meV per atom below a measured form, which is in space group C2/c (COD 7209453).", "The relaxed crystal is itself among the listed phases, one from the Materials Project, and the Materials Project or the COD lists a sample in its space group.", "The magnetic order is undecided, since the lowest states are too close to rank with confidence.", "Occupations of the d shells' natural orbitals, out of 1 for each spin, with U = 2.3 eV on Co: Co, majority 1.00 × 4, 0.99 and minority 1.00, 0.99, 0.11, 0.08, 0.04.", "The electrons with a U may settle in several states, and this is the lowest that a search found in this cell.", "The band gap is direct, at Γ. Both edges of the gap belong to the minority spin. The conduction bands are as low at a point near k = (0.43, 0.23, −0.74), to within 0.01 eV. Here k is in the reciprocal axes of the conventional cell."]}, "run_times": {"relaxation_and_ground_state": ["The learned potential PET-OMat, first guess at the structure, which DFT may not use (68 atoms): 31 s on 4 vCPUs (AMD EPYC).", "Our DFT code, r²SCAN+U single point, 6 runs (68 atoms, spin-polarised): from 49 s to 2.1 min (both of those: 3×3×3 k-mesh) on 4 vCPUs (Intel Xeon), summing to 8.1 min.", "Our DFT code, r²SCAN+U single point, 2 runs (68 atoms, spin-polarised): 4 s (3×3×3 k-mesh) and 6 s (75 k-points) on one H100 GPU.", "Our DFT code, r²SCAN+U single point, 18 runs: from 14 s (68 atoms, 3×3×3 k-mesh, light settings) to 2.5 min (68 atoms, 75 k-points, spin-polarised) on 16 vCPUs, summing to 16 min.", "Our DFT code, r²SCAN+U search for the lowest filling of the orbitals (68 atoms, 4 k-points, spin-polarised, light settings): 3.6 min on 16 vCPUs (AMD EPYC).", "Our DFT code, r²SCAN+U search for the lowest filling of the orbitals (68 atoms, 4 k-points, spin-polarised, light settings): 33 s on one H100 GPU.", "Our DFT code, r²SCAN+U search for the lowest filling of the orbitals (68 atoms, 4 k-points, spin-polarised, light settings): 71 s on 4 vCPUs (AMD EPYC 9R45).", "Our DFT code, r²SCAN+U relaxation (68 atoms, 3×3×3 k-mesh, spin-polarised, 6 steps): 8 s on one H100 GPU.", "Our DFT code, r²SCAN+U relaxation (68 atoms, 12 k-points, spin-polarised, 6 steps): 3.6 min on 4 vCPUs (Intel Xeon Platinum 8124M).", "Our DFT code, r²SCAN+U single point with band energies, 2 runs (68 atoms, 75 k-points, spin-polarised): 41 s (bands at 26 k-points) and 91 s (bands at 70 k-points) on 16 vCPUs.", "Together these used 6.8 vCPU-hours and 51 s of an H100."]}}